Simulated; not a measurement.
{"formula": "Ca2Ag4In3", "space_group": "Cmce", "property": "optical response and colour of a metal", "method": {"name": "r²SCAN", "program": "dft", "known_error": "In our tests on 21 metals, its reflectance near 633 nm missed the measured one by 4 percentage points in the median, but by 19 to 28 in copper, TiN and AuAl₂, and in an earlier test by 38 in VN."}, "notes": ["The spectrum is that of independent particles, without local fields or spin–orbit coupling. The free electrons' damping isn't calculated, but taken as 0.1 eV. The transitions between bands are smeared by 0.1 eV, and their lifetimes, which would smooth peaks and dips, are left out.", "A reflectance is a flat surface's at normal incidence, and the colour is that of its mirror reflection in daylight. They and ε are means over polarisations. The film is free-standing and has that mean ε, and the sunlight is AM1.5G. The sphere is far smaller than the wavelength, and a value for a range is a mean over photon energy.", "r²SCAN puts the filled d bands of Ag too high, so any transitions from them begin too low, in a true metal by some tenths of an eV.", "The lowest plasmon is taken as the first energy at which ε₁ rises through zero with an ε₂ under 2, or under 5 if that zero is sharp. The strongest peak of energy loss can lie far higher. Over 8 eV ε₁ often grazes zero, so the plasmon can be many eV wide, and another zero could have counted. Its energy hasn't been tested against measurement."], "values": {"unscreened_plasma_energy_of_free_electrons_eV": 4.68, "least_unscreened_plasma_energy_over_polarisations_eV": 4.58, "polarisation_of_plasmon_and_onset": "none, as they are those of the mean ε", "lowest_plasmon_eV": 10.34, "interband_onset_eV": null, "reflectance_percent": {"450 nm": 65, "550 nm": 72, "633 nm": 74, "650 nm": 74}, "permittivity_at_633_nm": {"ε1": -15, "ε2": 12}, "interband_ε2": {"0.5 eV": 89, "0.75 eV": 61, "1 eV": 50, "1.25 eV": 34, "1.5 eV": 19, "2 eV": 11, "3 eV": 5.6, "5 eV": 4.4}, "plasmonic_quality_−ε1/ε2_at_633_nm": 1.2, "colour_CIELAB": {"L*": 88, "a*": -1, "b*": 6, "C*": 6}, "sunlight_absorbed_by_an_opaque_piece_percent": 25, "daylight_through_a_10_nm_film_percent": 34, "width_of_hyperbolic_range_eV": 0.0, "absorption_of_a_small_sphere_in_water_um2_per_um3": {"400 to 700 nm": 25, "700 to 1350 nm": 3.1}, "mean_interband_ε2_from_800_to_2500_nm": 48}, "structure": {"cell": {"a": 6.078, "b": 17.296, "c": 7.859}, "sites": [["Ca", "8f", 0, 0.0977, 0.3969], ["Ag", "8e", 0.25, 0.4254, 0.25], ["Ag", "8f", 0, 0.164, 0.012], ["In", "4a", 0, 0, 0], ["In", "8e", 0.25, 0.2582, 0.25]], "relaxed_in": "r²SCAN", "starting_structure": "a calculated one from the Alexandria database"}, "ground_state": {"method": "r²SCAN", "program": "dft", "energy_above_hull_meV_per_atom": 45, "magnetic_order": "none"}, "notes_on_the_results": {"notes": ["The free electrons' plasma energy is 4.68 eV (4.6 along a, 4.7 along b and 4.8 along c). With the transitions between bands, the lowest plasmon lies at 10.34 eV, where the mean ε₁ rises through zero and ε₂, with the free electrons' part, is 0.89.", "The mean ε₂ of the transitions between bands is already over 1 at 0.3 eV, the lowest energy that is looked at, so no onset is given. A clear window, in which it stays under 1 just above the plasmon, is looked for only where the plasmon lies under 5 eV.", "At 633 nm, by axis, ε is −19 + 12i along a, −8.6 + 13i along b and −17 + 11i along c. Depending on the polarisation, it reflects 80% along a, 63% along b and 79% along c, a contrast of 17 points.", "The absorption of a small sphere of it in water has no strong, clear peak between 0.5 and 5 eV, but rises to 103 μm² per μm³ by 5 eV. The sphere's plasmon needs ε₁ near −3.5 and a small ε₂."]}, "run_times": {"this_property": ["r²SCAN single point with independent-particle optics (18 atoms, 160 k-points, 80-point k-mesh for the optics, 273 bands, k·p interpolation between the k-points): 81 s on 16 vCPUs (Intel Xeon)."]}}